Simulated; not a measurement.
{"formula": "Na2SbAsTe4", "space_group": "P2/m", "property": "Bader charges", "method": {"name": "r²SCAN+rVV10, with Bader's analysis of the density", "program": "our DFT code", "known_error": "In our tests on over 100 crystals, our DFT code's and VASP's mean charges of an element differed by 0.01 e in the median, and by about 0.3 e at most, in perchlorates, where our DFT code's match a calculation with all the electrons."}, "notes": ["Sites are numbered by element in the order of the structure's list, and are given only where an element's atoms differ by 0.05 e or more.", "A Bader charge is not an oxidation state: in a salt it's usually smaller, and in an alloy it also counts how the atoms share the space.", "Our own script averages the atoms' charges, and gives any maximum of the density on a bond between two like atoms of a non-metal or metalloid to those atoms.", "The values leave out spin–orbit coupling.", "The remaining notes are on the crystal's structure and ground state.", "Without spin–orbit coupling, a narrow gap in r²SCAN+rVV10 of a compound of Sb, Te, Hg or Tl can be too wide as well as too narrow."], "values": {"mean_charges_e": {"Na": 0.84, "Sb": 0.72, "As": 0.35, "Te": -0.69}, "charges_of_unlike_sites_e": {"Te1": -0.72, "Te2": -0.65}, "mean_basin_volumes_Å3": {"Na": 10.3, "Sb": 24.4, "As": 20.5, "Te": 43.0}}, "structure": {"cell": {"a": 7.426, "b": 4.275, "c": 7.879, "beta": 108.19}, "sites": [["Na", "1a", 0, 0, 0], ["Na", "1e", 0.5, 0.5, 0], ["Sb", "1f", 0, 0.5, 0.5], ["As", "1g", 0.5, 0, 0.5], ["Te", "2m", 0.256, 0, 0.7291], ["Te", "2n", 0.2724, 0.5, 0.2791]], "relaxed_in": "r²SCAN+rVV10", "starting_structure": "a calculated one from the Alexandria database"}, "ground_state": {"method": "r²SCAN+rVV10", "program": "our DFT code", "energy_above_hull_meV_per_atom": 30, "magnetic_order": "none"}, "run_times": {"this_property": ["Our DFT code, r²SCAN+rVV10 single point with Bader charges (8 atoms, 168 k-points): 26 s on 4 vCPUs (Intel Xeon)."]}}